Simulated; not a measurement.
{"formula": "TiAuZn", "space_group": "P-62m", "property": "optical response and colour of a metal", "method": {"name": "r²SCAN", "program": "dft", "known_error": "In our tests on 21 metals, its reflectance near 633 nm missed the measured one by 4 percentage points in the median, but by 19 to 28 in copper, TiN and AuAl₂, and in an earlier test by 38 in VN."}, "notes": ["The spectrum is that of independent particles, without local fields or spin–orbit coupling. The free electrons' damping isn't calculated, but taken as 0.1 eV. The transitions between bands are smeared by 0.1 eV, and their lifetimes, which would smooth peaks and dips, are left out.", "A reflectance is a flat surface's at normal incidence, and the colour is that of its mirror reflection in daylight. They and ε are means over polarisations. The film is free-standing and has that mean ε, and the sunlight is AM1.5G. The sphere is far smaller than the wavelength, and a value for a range is a mean over photon energy.", "r²SCAN puts the filled d bands of Au too high, so any transitions from them begin too low, in a true metal by some tenths of an eV. These are the figures of the magnetic order that is given, and can change much with that order. The plasma energy and colour can be far off if the moments are false.", "The lowest plasmon is taken as the first energy at which ε₁ rises through zero with an ε₂ under 2, or under 5 if that zero is sharp. The strongest peak of energy loss can lie far higher. Over 8 eV ε₁ often grazes zero, so the plasmon can be many eV wide, and another zero could have counted. Its energy hasn't been tested against measurement.", "The remaining notes are on the crystal's structure and ground state.", "r²SCAN can give a metal moments that are too large, or that the real one lacks, and can choose the wrong order."], "caution": "The crystal's structure or ground state is in some doubt; see the notes after the results.", "values": {"unscreened_plasma_energy_of_free_electrons_eV": 2.61, "least_unscreened_plasma_energy_over_polarisations_eV": 1.35, "polarisation_of_plasmon_and_onset": "along c", "lowest_plasmon_eV": 13.05, "interband_onset_eV": null, "reflectance_percent": {"450 nm": 53, "550 nm": 59, "633 nm": 60, "650 nm": 60}, "permittivity_at_633_nm": {"ε1": -3.5, "ε2": 26}, "interband_ε2": {"0.5 eV": 35, "0.75 eV": 33, "1 eV": 40, "1.25 eV": 41, "1.5 eV": 37, "2 eV": 25, "3 eV": 11, "5 eV": 12}, "plasmonic_quality_−ε1/ε2_at_633_nm": 0.14, "colour_CIELAB": {"L*": 81, "a*": -1, "b*": 5, "C*": 5}, "sunlight_absorbed_by_an_opaque_piece_percent": 41, "daylight_through_a_10_nm_film_percent": 20, "width_of_hyperbolic_range_eV": 0.0, "absorption_of_a_small_sphere_in_water_um2_per_um3": {"400 to 700 nm": 16, "700 to 1350 nm": 3.5}, "mean_interband_ε2_from_800_to_2500_nm": 38}, "structure": {"cell": {"a": 7.423, "c": 3.031}, "sites": [["Ti", "3f", 0.3751, 0, 0], ["Au", "1a", 0, 0, 0], ["Au", "2d", "1/3", "2/3", 0.5], ["Zn", "3g", 0.7083, 0, 0.5]], "relaxed_in": "r²SCAN", "starting_structure": "a calculated one, made by putting other elements into a structure from the Materials Project or the Crystallography Open Database and relaxing it with the learned potential PET-OMat"}, "ground_state": {"method": "r²SCAN", "program": "dft", "energy_above_hull_meV_per_atom": 13, "magnetic_order": "ferrimagnetic", "kind_of_order_is_decided_in_this_method": false}, "notes_on_the_results": {"notes": ["The free electrons' plasma energy is 2.61 eV (1.4 across c and 4.0 along c). The plasmon is given for light polarised along c, where the crystal conducts best. That polarisation's ε₁ first rises through zero at 0.76 eV, but with an ε₂ of 39 that is too damped to count as a plasmon. The lowest zero that is sharp, or has little loss, is the plasmon at 13.05 eV.", "Up to 8 eV, the mean ε₂ of the transitions between bands has local peaks of 45 at 1.1 eV, 12 at 5.0 eV and 11 at 6.1 eV. For light polarised along c, the ε₂ of the transitions between bands is already over 1 at 0.3 eV, the lowest energy that is looked at, so no onset is given. A clear window, in which it stays under 1 just above the plasmon, is looked for only where the plasmon lies under 5 eV.", "At 633 nm, depending on the polarisation, it reflects 62% across c and 56% along c, a contrast of 6 points.", "The absorption of a small sphere of it in water has no strong, clear peak between 0.5 and 5 eV, but rises to 38 μm² per μm³ by 5 eV. The sphere's plasmon needs ε₁ near −3.5 and a small ε₂.", "From 3.37 eV to 4.39 eV, ε₁ is negative for one polarisation and positive for another, and that is the widest of several such stretches. But to count as hyperbolic it has to be larger in size than ε₂ in both, and no such range is 0.05 eV wide. Within that stretch it comes nearest at 4.04 eV, where ε is 2.7 + 7.9i across c and −1.7 + 11i along c.", "The remaining notes are on the crystal's structure and ground state.", "The crystal lies 13 meV per atom above another structure of this formula, one built by analogy with a form of CeAuZn, in space group P6_3/mmc.", "The magnetic order is undecided, since most of the net moment is that of Ti spins, alone or in chains or layers, on which the other spins' couplings largely cancel, and no order was obtained that differs only in that these alternate."]}, "run_times": {"this_property": ["r²SCAN single point with independent-particle optics (9 atoms, 768 k-points, 125 bands, k·p interpolation between the k-points, spin-polarised): 2.3 min on 16 vCPUs (AMD EPYC)."]}}